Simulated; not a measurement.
{"formula": "Au3O2(CO3)2", "space_group": "P2_1/c", "property": "Mössbauer parameters", "of": {"nucleus": "197Au"}, "method": {"name": "r²SCAN", "program": "dft", "known_error": "Those of linear gold(I) were 11 to 38% too small, and those of square-planar gold(III) up to 1.9 mm/s off, most of all where the measured one is near zero. These runs use the DFT code's usual PAW data, as the ground state did."}, "notes": ["The hyperfine field rests on the calculated magnetic order, leaves out its orbital and dipolar parts, which can be as large, and isn't given as a value. It has hardly been tested at this nucleus, and may be several times off.", "Spin–orbit coupling is left out, which can move the gradients at and beside Au. In our tests it moved some heavy elements' by next to nothing, and Bi's in Bi₂Se₃ by over half.", "The gradients are those of the magnetic state, whose order, uneven filling of the orbitals or slight distortion can give a site a gradient or an asymmetry that the structure's symmetry forbids.", "A range runs over a site's atoms, which the magnetic state makes differ.", "The remaining notes are on the crystal's structure and ground state.", "r²SCAN can choose the wrong magnetic order, or give one to a crystal that really has none."], "caution": "The crystal's structure or ground state is in some doubt; see the notes after the results.", "structure": {"cell": {"a": 5, "b": 6.143, "c": 11.555, "beta": 90.97}, "sites": [["Au", "2a", 0, 0, 0], ["Au", "4e", 0.2435, 0.0147, 0.5914], ["C", "4e", 0.3323, 0.6655, 0.3183], ["O", "4e", 0.0643, 0.1854, 0.4609], ["O", "4e", 0.1132, 0.5585, 0.3358], ["O", "4e", 0.418, 0.6846, 0.2156], ["O", "4e", 0.4573, 0.7512, 0.9049]], "relaxed_in": "r²SCAN", "starting_structure": "a guess, made by putting other elements into another crystal's structure, and relaxing or resizing it with learned potentials"}, "values": {"sites": {"Au1": {"isomer_shift_mm_per_s": null, "quadrupole_splitting_mm_per_s": 1.52, "Vzz_1e21_V_per_m2": 13.9, "asymmetry": 0.43, "Vzz_axis": "at 87° to its shortest bond (to O)", "contact_hyperfine_field_T": null}, "Au2": {"isomer_shift_mm_per_s": null, "quadrupole_splitting_mm_per_s": -0.91, "Vzz_1e21_V_per_m2": -7.99, "asymmetry": {"from": 0.64, "to": 0.67}, "Vzz_axis": "at 24° to its shortest bond (to O)", "contact_hyperfine_field_T": null}}}, "ground_state": {"method": "r²SCAN", "program": "dft", "energy_above_hull_meV_per_atom": 30, "magnetic_order": "antiferromagnetic"}, "notes_on_the_results": {"notes": ["The parameters are for atoms at rest. Velocities are for the γ ray of 77.3 keV. The splitting has the sign of eQVzz, for the ground level's tabulated quadrupole moment Q of +547 mb (Stone, IAEA, INDC(NDS)-0833, 2021). A site's number counts its element's sites in the structure's order.", "At Au1 the isomer shift comes out as +0.18 mm/s.", "At Au1 the calculation gives a contact hyperfine field of size 0.3 T.", "At Au2 the isomer shift comes out as −1.08 mm/s.", "At Au2 the calculation gives a contact hyperfine field of size 56.2 T.", "By Löwdin's projections in the DFT code, Au1's d orbitals hold 9.03 electrons, and dxy + dx²−y² − (dxz + dyz)/2 − dz² is −0.66, with z along the axis of Vzz; Au2's d orbitals hold 9.13 electrons, and dxy + dx²−y² − (dxz + dyz)/2 − dz² is +0.33, with z along the axis of Vzz. These counts move charge from anions to cations, so they compare only between sites with like neighbours, and to about 0.03 electron. A positive imbalance makes Vzz more positive, but uneven p orbitals, which aren't counted, often outweigh it.", "The isomer shift is against a source in Pt, from the density at the nucleus by a straight line that is fitted to the measured shifts of 12 sites. It misses those by nearly a fifth of their range, so the shift isn't given as a value.", "The remaining notes are on the crystal's structure and ground state.", "The ground state's band edges weren't searched for again with spin–orbit coupling, so its gap with that may be too wide.", "In r²SCAN, a gap as narrow as this crystal's is often half the real one, or less."]}, "run_times": {"this_property": ["r²SCAN single point with electric field gradients (52 atoms, 120 k-points, spin-polarised): 2.2 min on 16 vCPUs (Intel Xeon).", "r²SCAN single point (52 atoms, 120 k-points, spin-polarised): 4.3 min on 16 vCPUs (AMD EPYC).", "Together these used 1.7 vCPU-hours."]}}